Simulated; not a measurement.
{"formula": "CsB3H8", "space_group": "Cmcm", "property": "electric field gradients and quadrupole couplings", "method": {"name": "r²SCAN", "program": "dft", "known_error": "In our tests on 74 crystals, 83 quadrupole couplings of various elements lay typically 10% from the measured ones, and within 25% four times in five, though small ones can be far off."}, "notes": ["The gradients are for atoms at rest. Vzz is the tensor's principal value of largest size. A coupling is the size of eQVzz/h, for the isotope's tabulated quadrupole moment Q (Stone, IAEA, INDC(NDS)-0833, 2021). A site's number counts its element's sites in the structure's order.", "Our tests had no ²H.", "The remaining notes are on the crystal's structure and ground state.", "The crystal's relaxation began in space group Ama2 with 24 atoms in the primitive cell, and ended within 0.03 Å of the higher symmetry of space group Cmcm.", "The gap in r²SCAN is typically 20 to 30% too narrow, by our tests."], "values": {"sites": {"Cs": {"Vzz_1e21_V_per_m2": 0.96, "asymmetry": 0.13, "isotope": "133Cs", "quadrupole_coupling_size_MHz": 0.08, "highest_NQR_line_MHz": 0.017}, "B1": {"Vzz_1e21_V_per_m2": 2.26, "asymmetry": 0.52, "Vzz_axis": "along c", "isotope": "11B", "quadrupole_coupling_size_MHz": 2.21, "highest_NQR_line_MHz": 1.16}, "B2": {"Vzz_1e21_V_per_m2": 0.96, "asymmetry": 0.74, "Vzz_axis": "towards a neighbouring H", "isotope": "11B", "quadrupole_coupling_size_MHz": 0.945, "highest_NQR_line_MHz": 0.514}, "H1": {"Vzz_1e21_V_per_m2": 1.29, "asymmetry": 0.7, "isotope": "2H", "quadrupole_coupling_size_MHz": 0.089, "highest_NQR_line_MHz": 0.082}, "H2": {"Vzz_1e21_V_per_m2": 1.91, "asymmetry": 0.01, "isotope": "2H", "quadrupole_coupling_size_MHz": 0.132, "highest_NQR_line_MHz": 0.099}, "H3": {"Vzz_1e21_V_per_m2": 1.9, "asymmetry": 0.04, "isotope": "2H", "quadrupole_coupling_size_MHz": 0.131, "highest_NQR_line_MHz": 0.1}}}, "structure": {"cell": {"a": 7.37, "b": 8.6, "c": 8.83}, "sites": [["Cs", "4c", 0, 0.1777, 0.25], ["B", "4c", 0, 0.6008, 0.25], ["B", "8f", 0, 0.2217, 0.6479], ["H", "8f", 0, 0.3552, 0.5888], ["H", "8g", 0.1366, 0.5244, 0.25], ["H", "16h", 0.1385, 0.1639, 0.6013]], "relaxed_in": "r²SCAN", "starting_structure": "a measured one from the Crystallography Open Database"}, "ground_state": {"method": "r²SCAN", "program": "dft", "energy_above_hull_meV_per_atom": 41, "magnetic_order": "none"}, "notes_on_the_results": {"notes": ["By Löwdin's projections, B1's p orbital along the axis of Vzz holds 0.61 electrons, and the two across it 0.92 each on average; B2's p orbital along the axis of Vzz holds 0.78 electrons, and the two across it 0.93 each on average. These counts move charge from anions to cations, so they compare only between sites with like neighbours, and to about 0.03 electron. In our tests such counts followed large changes of a gradient, but not always those of about 10%."]}, "run_times": {"this_property": ["r²SCAN single point with electric field gradients (24 atoms, 144 k-points): 8 s on 4 vCPUs (AMD EPYC).", "r²SCAN single point (24 atoms, 144 k-points): 17 s on 4 vCPUs (AMD EPYC).", "Together these used 1.7 vCPU-minutes."]}}